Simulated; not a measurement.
{"formula": "HfRh5In4", "space_group": "P4/mmm", "property": "electric field gradients and quadrupole couplings", "method": {"name": "r²SCAN", "program": "dft", "known_error": "In our tests on 74 crystals, 83 quadrupole couplings of various elements lay typically 10% from the measured ones, and within 25% four times in five, though small ones can be far off."}, "notes": ["The gradients are for atoms at rest. Vzz is the tensor's principal value of largest size. A coupling is the size of eQVzz/h, for the isotope's tabulated quadrupole moment Q (Stone, IAEA, INDC(NDS)-0833, 2021). A site's number counts its element's sites in the structure's order.", "Spin–orbit coupling is left out, which can move the gradients at and beside Hf and In. In our tests it moved some heavy elements' by next to nothing, and Bi's in Bi₂Se₃ by over half."], "caution": "Some of these results are doubtful; see the notes after them.", "structure": {"cell": {"a": 3.262, "c": 15.62}, "sites": [["Hf", "1a", 0, 0, 0], ["Rh", "1d", 0.5, 0.5, 0.5], ["Rh", "2h", 0.5, 0.5, 0.0968], ["Rh", "2h", 0.5, 0.5, 0.2997], ["In", "2g", 0, 0, 0.2015], ["In", "2g", 0, 0, 0.3999]], "relaxed_in": "r²SCAN", "starting_structure": "a calculated one from the Alexandria database"}, "values": {"sites": {"Hf": {"Vzz_1e21_V_per_m2": 7.95, "asymmetry": 0.0, "isotope": "177Hf", "quadrupole_coupling_size_MHz": 648, "highest_NQR_line_MHz": 139}, "Rh1": {"Vzz_1e21_V_per_m2": -1.58, "asymmetry": 0.0}, "Rh2": {"Vzz_1e21_V_per_m2": -4.69, "asymmetry": 0.0}, "Rh3": {"Vzz_1e21_V_per_m2": -0.71, "asymmetry": 0.0}, "In1": {"Vzz_1e21_V_per_m2": -1.37, "asymmetry": 0.0, "Vzz_axis": "along c (towards a neighbouring In)", "isotope": "115In", "quadrupole_coupling_size_MHz": 25.6, "highest_NQR_line_MHz": 4.27}, "In2": {"Vzz_1e21_V_per_m2": 0.78, "asymmetry": 0.0, "Vzz_axis": "along c (towards a neighbouring In)", "isotope": "115In", "quadrupole_coupling_size_MHz": 14.5, "highest_NQR_line_MHz": 2.42}}}, "ground_state": {"method": "r²SCAN", "program": "dft", "energy_above_hull_meV_per_atom": 33, "magnetic_order": "none"}, "notes_on_the_results": {"notes": ["At In2, a coarser mesh of k-points changes the gradient by 8%.", "By Löwdin's projections, In1's p orbital along the axis of Vzz holds 0.76 electrons, and the two across it 0.71 each on average; In2's p orbital along the axis of Vzz holds 0.69 electrons, and the two across it 0.70 each on average. These counts move charge from anions to cations, so they compare only between sites with like neighbours, and to about 0.03 electron. In our tests an imbalance of under 0.2 electron followed the gradient poorly.", "At Hf, Rh1, Rh2 and Rh3, a coarser mesh of k-points may change the gradient by up to a quarter, or by 0.04 × 10²¹ V/m² where it is small."]}, "run_times": {"this_property": ["r²SCAN single point with electric field gradients, 2 runs (10 atoms): 13 s (1,176 k-points) and 15 s (2,400 k-points) on 16 vCPUs (AMD EPYC).", "r²SCAN single point (10 atoms, 512 k-points): 30 s on 4 vCPUs (AMD EPYC).", "Together these used 9.5 vCPU-minutes."]}}